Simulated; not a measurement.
{"conductor": "IrAl (CsCl type)", "boundary": "Σ37 (610)[001] symmetric tilt boundary", "disorientation_deg": 18.9, "series": ["The resistance of grain boundaries in IrAl (CsCl type): symmetric tilt about [001]", "The resistance of the Σ37 (610)[001] symmetric tilt boundary in cubic conductors"], "method": "Landauer transmission at zero bias between two semi-infinite perfect crystals, from plane-wave PAW DFT in our DFT code, in r²SCAN, PBEsol, LAK (the meta-GGA of Lebeda, Aschebrock and Kümmel) and PBEsol+SOC (with spin–orbit coupling), all on one structure. The junction's potential comes from a slab of 231 atoms, with about 15 Å or more of each crystal, k-points that span 57 Å or more, Fermi–Dirac occupations at 300 K and no search for lower electronic states. Each crystal's potential comes from a bulk run of its own. The plane waves fade out smoothly around 570 eV in r²SCAN, 330 eV in PBEsol, 570 eV in LAK and 330 eV in PBEsol+SOC. The conductance per area, G, is averaged over the electrons' energies at 300 K, with the atoms at rest, and is summed over 634 inequivalent k-points in r²SCAN, which the program refined. With G₁ and G₂ the perfect crystals' ballistic conductances, the specific resistance is 1/G − (1/G₁ + 1/G₂)/2, a formula that takes the arriving electrons' directions to be randomised. 1 fΩ m² is 10⁻¹⁵ Ω m². In r²SCAN, PBEsol, LAK and PBEsol+SOC we left out the program's second self-consistent run, at 300 K and on refined k-points.", "structure_found_by": "The clean boundary is flat, ordered and at 0 K. 347 trials on interatomic potentials, ranked by the learned potential PET-MAD, proposed its forms, at the crystal's own composition. r²SCAN relaxed the best in a periodic bicrystal, whose boundaries are about 15 Å apart, and this is the lowest that ended soundly, or the simplest that ties with it. It was then set between two perfect crystals at r²SCAN's lattice, which were held at the offset of that bicrystal's grains, and r²SCAN relaxed the 27 Å between them again, in a slab with about 7 Å or more of each.", "tests": "On 15 ordered grain boundaries in 11 conductors, 25 Å of each crystal in the slab changed the resistance by at most 0.5%. Relaxing a region about 10 Å thicker around each of those boundaries changed its resistance by at most 2%. As a second code, SIESTA with TBtrans repeated 200 of our smaller ordered boundaries in PBEsol, on the same structures and by the same formula. Of those, 95 had a guest, and 183 were drawn at random. It gave no result on 2 more. Our DFT code's whole resistance differed from SIESTA's by a median 1.3%, and by at most 20%.", "lab_check": "We found no usable measurement of the resistance of a boundary or fault in such a compound. On elemental metals' clean boundaries this method missed its lab check, as in earlier studies, since real polycrystals resisted up to several times as much.", "doubts": ["Some of these results are doubtful; see the notes after them."], "results": {"r²SCAN": {"specific_resistance_fOhm_m2": 4.92, "conductance_per_fOhm_m2": 0.1246, "perfect_crystal's_ballistic_conductance_per_fOhm_m2": 0.322, "percent_of_channels_reflected": 61.3, "program's_estimate_of_the_k_sum's_error_in_the_conductance_percent": 0.7}, "PBEsol": {"specific_resistance_fOhm_m2": 4.49, "conductance_per_fOhm_m2": 0.1346, "perfect_crystal's_ballistic_conductance_per_fOhm_m2": 0.34, "percent_of_channels_reflected": 60.4, "program's_estimate_of_the_k_sum's_error_in_the_conductance_percent": 0.7}, "LAK": {"specific_resistance_fOhm_m2": 5.95, "conductance_per_fOhm_m2": 0.1063, "perfect_crystal's_ballistic_conductance_per_fOhm_m2": 0.289, "percent_of_channels_reflected": 63.2, "program's_estimate_of_the_k_sum's_error_in_the_conductance_percent": 0.7}, "PBEsol+SOC": {"specific_resistance_fOhm_m2": 4.7, "conductance_per_fOhm_m2": 0.1277, "perfect_crystal's_ballistic_conductance_per_fOhm_m2": 0.32, "percent_of_channels_reflected": 60.1, "program's_estimate_of_the_k_sum's_error_in_the_conductance_percent": 0.9}}, "range_across_methods_as_percent_of_their_mean": 29.1, "resistivity_that_one_such_boundary_across_a_line_every_10_nm_would_add_uOhm_cm": {"r²SCAN": 49.2, "PBEsol": 44.9, "LAK": 59.5, "PBEsol+SOC": 47.0}, "copper_calculated_likewise": {"boundary": "Σ5 (210)[001] symmetric tilt boundary", "specific_resistance_fOhm_m2": {"r²SCAN": 0.142, "PBEsol": 0.14, "LAK": 0.146}, "this_boundary's_over_that": {"r²SCAN": 35, "PBEsol": 32, "LAK": 41}}, "the_boundary": {"about": "In r²SCAN, for the clean boundary in the periodic bicrystal. A bond joins unlike atoms within 3.24 Å. An atom is disturbed if its neighbours lie, as a root mean square, over a tenth of the shortest bond from their places in either grain.", "lattice_constants_A": [2.994, 2.994, 2.994], "energy_J_m2": 1.284, "excess_volume_A3_per_A2": 0.43, "repeat's_area_A2": 54.5, "the_boundary's_plane_is": "a mirror", "disturbed_atoms_per_nm2": 31.2, "net_bonds_missing_per_nm2": 7.3, "shortest_distances_A": {"bicrystal": {"Al–Al": 2.61, "Al–Ir": 2.46, "Ir–Ir": 2.61}, "bulk": {"Al–Al": 2.99, "Al–Ir": 2.59, "Ir–Ir": 2.99}}}, "its_electrons": {"method": "r²SCAN", "percent_reflected_at_0.15_eV_below_the_Fermi_level_at_it_and_0.15_eV_above": [58, 61, 67], "least_and_most_Bader_charge_e": {"between_the_crystals": {"Al": [1.95, 2.33], "Ir": [-2.83, -1.98]}, "in_the_lower_crystal": {"Al": 2.33, "Ir": -2.33}}}, "structure": {"repeat_in_the_plane_A": [[2.9936, 0.0, 0.0], [0.0, 18.2094, 0.0]], "lower_crystal": {"fills_the_heights_below_A": 1.569, "vectors_A": [[2.9936, 0.0, 0.0], [0.0, 18.2094, 0.0], [0.0, -2.9529, 0.4921]], "atoms_A": [["Ir", -1.497, 10.335, 5.876], ["Al", 0.0, 9.105, 7.598]]}, "atoms_between_A": [["Al", 0.0, 8.121, 1.692], ["Ir", 1.497, 15.754, 1.948], ["Al", 0.0, 5.175, 2.184], ["Ir", 1.497, 12.798, 2.432], ["Al", 0.0, 2.222, 2.674], ["Ir", 1.497, 9.841, 2.928], ["Al", 0.0, 17.482, 3.169], ["Ir", 1.497, 6.894, 3.43], ["Al", 0.0, 14.529, 3.658], ["Ir", 1.497, 3.948, 3.908], ["Al", 0.0, 11.566, 4.151], ["Ir", 1.497, 1.0, 4.393], ["Al", 0.0, 8.61, 4.66], ["Ir", 1.497, 16.26, 4.89], ["Al", 0.0, 5.666, 5.158], ["Ir", 1.497, 13.297, 5.358], ["Al", 0.0, 2.729, 5.639], ["Ir", 1.497, 10.331, 5.862], ["Al", 0.0, 17.992, 6.128], ["Ir", 1.497, 7.381, 6.394], ["Al", 0.0, 15.033, 6.607], ["Ir", 1.497, 4.447, 6.877], ["Al", 0.0, 12.068, 7.086], ["Ir", 1.497, 1.513, 7.347], ["Al", 0.0, 9.095, 7.621], ["Ir", 1.497, 16.772, 7.835], ["Al", 0.0, 6.154, 8.155], ["Ir", 1.497, 13.791, 8.269], ["Al", 0.0, 3.237, 8.633], ["Ir", 1.497, 10.828, 8.78], ["Al", 0.0, 0.315, 9.092], ["Ir", 1.497, 7.877, 9.361], ["Al", 0.0, 15.532, 9.554], ["Ir", 1.497, 4.937, 9.879], ["Al", 0.0, 12.559, 10.033], ["Ir", 1.497, 2.036, 10.351], ["Al", 0.0, 9.629, 10.56], ["Ir", 1.497, 17.319, 10.769], ["Ir", 1.497, 14.262, 11.154], ["Al", 0.0, 6.629, 11.162], ["Ir", 1.497, 11.336, 11.751], ["Al", 0.0, 3.718, 11.716], ["Al", 0.0, 0.913, 12.139], ["Ir", 1.497, 8.447, 12.283], ["Al", 0.0, 16.042, 12.386], ["Ir", 1.497, 5.414, 12.96], ["Al", 0.0, 12.955, 13.14], ["Ir", 1.497, 2.608, 13.563], ["Al", 0.0, 10.312, 13.678], ["Ir", 1.497, 17.814, 13.709], ["Al", 0.0, 7.196, 13.891], ["Ir", 1.497, 14.794, 13.895], ["Al", 0.0, 4.279, 15.196], ["Al", 0.0, 1.206, 15.196], ["Al", 0.0, 16.357, 15.196], ["Ir", 1.497, 11.994, 15.196], ["Ir", 1.497, 8.851, 15.196], ["Ir", 1.497, 14.794, 16.498], ["Al", 0.0, 7.196, 16.502], ["Ir", 1.497, 17.814, 16.683], ["Al", 0.0, 10.312, 16.715], ["Ir", 1.497, 2.608, 16.829], ["Al", 0.0, 12.955, 17.252], ["Ir", 1.497, 5.414, 17.432], ["Al", 0.0, 16.042, 18.007], ["Ir", 1.497, 8.447, 18.109], ["Al", 0.0, 0.913, 18.253], ["Al", 0.0, 3.718, 18.676], ["Ir", 1.497, 11.336, 18.641], ["Al", 0.0, 6.629, 19.23], ["Ir", 1.497, 14.262, 19.238], ["Ir", 1.497, 17.319, 19.623], ["Al", 0.0, 9.629, 19.833], ["Ir", 1.497, 2.036, 20.042], ["Al", 0.0, 12.559, 20.359], ["Ir", 1.497, 4.937, 20.514], ["Al", 0.0, 15.532, 20.839], ["Ir", 1.497, 7.877, 21.031], ["Al", 0.0, 0.315, 21.301], ["Ir", 1.497, 10.828, 21.612], ["Al", 0.0, 3.237, 21.759], ["Ir", 1.497, 13.791, 22.123], ["Al", 0.0, 6.154, 22.237], ["Ir", 1.497, 16.772, 22.558], ["Al", 0.0, 9.095, 22.771], ["Ir", 1.497, 1.513, 23.045], ["Al", 0.0, 12.068, 23.306], ["Ir", 1.497, 4.447, 23.515], ["Al", 0.0, 15.033, 23.785], ["Ir", 1.497, 7.381, 23.998], ["Al", 0.0, 17.992, 24.264], ["Ir", 1.497, 10.331, 24.53], ["Al", 0.0, 2.729, 24.753], ["Ir", 1.497, 13.297, 25.035], ["Al", 0.0, 5.666, 25.234], ["Ir", 1.497, 16.26, 25.502], ["Al", 0.0, 8.61, 25.732], ["Ir", 1.497, 1.0, 25.999], ["Al", 0.0, 11.566, 26.241], ["Ir", 1.497, 3.948, 26.484], ["Al", 0.0, 14.529, 26.734], ["Ir", 1.497, 6.894, 26.962], ["Al", 0.0, 17.482, 27.223], ["Ir", 1.497, 9.841, 27.465], ["Al", 0.0, 2.222, 27.718], ["Ir", 1.497, 12.798, 27.96], ["Al", 0.0, 5.175, 28.208], ["Ir", 1.497, 15.754, 28.444], ["Al", 0.0, 8.121, 28.7]], "upper_crystal": {"fills_the_heights_above_A": 28.823, "vectors_A": [[-2.9936, 0.0, 0.0], [0.0, -18.2094, 0.0], [0.0, 2.9529, 0.4921]], "atoms_A": [["Ir", 1.497, 7.874, 21.072], ["Al", 0.0, 9.105, 22.794]]}}, "notes_on_the_results": {"doubts": ["In the transmission's longer slab r²SCAN leaves a force of 0.17 eV/Å on a relaxed atom."]}, "run_times": ["r²SCAN relaxation between two leads, in our DFT code (165 atoms): 319 s on 32 vCPUs (Intel Xeon).", "r²SCAN transmission in our DFT code, in which at least one calculation stopped for want of memory (231 atoms): 356 s on 32 vCPUs (AMD EPYC).", "r²SCAN transmission in our DFT code (231 atoms): 305 s on one H100.", "PBEsol transmission in our DFT code (231 atoms): 2,438 s on 32 vCPUs (AMD EPYC).", "LAK transmission in our DFT code, in which at least one calculation stopped for want of memory (231 atoms): 556 s on 32 vCPUs (Intel Xeon).", "LAK transmission in our DFT code (231 atoms): 339 s on one H100.", "PBEsol+SOC transmission in our DFT code (231 atoms): 901 s on one H100."]}